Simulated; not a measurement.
{"formula": "NaCo(CO3)(SO4)", "space_group": "P1", "property": "Bader charges", "method": {"name": "r²SCAN+U (U = 2.3 eV on Co), with Bader's analysis of the density", "program": "our DFT code", "known_error": "In our tests on over 100 crystals, our DFT code's and VASP's mean charges of an element differed by 0.01 e in the median, and by about 0.3 e at most, in perchlorates, where our DFT code's match a calculation with all the electrons."}, "notes": ["Sites are numbered by element in the order of the structure's list, and are given only where an element's atoms differ by 0.05 e or more.", "A Bader charge is not an oxidation state: in a salt it's usually smaller, and in an alloy it also counts how the atoms share the space.", "Our own script averages the atoms' charges, and gives any maximum of the density on a bond between two like atoms of a non-metal or metalloid to those atoms.", "The remaining notes are on the crystal's structure and ground state.", "In our tests on oxides, the gap in r²SCAN with a U missed measured ones by 0.5 eV on average, and was about as often too wide as too narrow.", "r²SCAN+U can choose the wrong magnetic order, or give one to a crystal that really has none.", "With a U, an order of the d orbitals can distort a crystal far more than it really does."], "caution": "The crystal's structure or ground state is in some doubt; see the notes after the results.", "structure": {"cell": {"a": 4.978, "b": 6.392, "c": 9.38, "alpha": 98.38, "beta": 93.41, "gamma": 93.82}, "sites": [["Na", "1a", 0, 0, 0], ["Na", "1a", 0.4643, 0.5781, 0.6292], ["Co", "1a", 0.3847, 0.7002, 0.2014], ["Co", "1a", 0.9633, 0.2715, 0.5], ["C", "1a", 0.5133, 0.7485, 0.9626], ["C", "1a", 0.9063, 0.2765, 0.7491], ["S", "1a", 0.4413, 0.2406, 0.2809], ["S", "1a", 0.9135, 0.7499, 0.4237], ["O", "1a", 0.0412, 0.6651, 0.2909], ["O", "1a", 0.0427, 0.9554, 0.4894], ["O", "1a", 0.1357, 0.3144, 0.6936], ["O", "1a", 0.2647, 0.7037, 0.9874], ["O", "1a", 0.304, 0.0357, 0.215], ["O", "1a", 0.3181, 0.3254, 0.4155], ["O", "1a", 0.4115, 0.3892, 0.1738], ["O", "1a", 0.6012, 0.7694, 0.8446], ["O", "1a", 0.6204, 0.764, 0.3885], ["O", "1a", 0.6726, 0.7786, 0.0824], ["O", "1a", 0.7103, 0.2534, 0.6468], ["O", "1a", 0.7322, 0.2209, 0.3148], ["O", "1a", 0.8785, 0.2599, 0.8755], ["O", "1a", 0.9381, 0.6014, 0.5312]], "relaxed_in": "r²SCAN+U (U = 2.3 eV on Co)", "starting_structure": "a calculated one from the Materials Project"}, "values": {"mean_charges_e": {"Na": 0.91, "Co": 1.68, "C": 2.38, "S": 4.1, "O": -1.3}, "charges_of_unlike_sites_e": {"Co1": 1.77, "Co2": 1.59, "O1": -1.38, "O2": -1.4, "O3": -1.09, "O4": -1.19, "O5": -1.41, "O6": -1.4, "O7": -1.36, "O8": -1.28, "O9": -1.4, "O10": -1.14, "O11": -1.08, "O12": -1.38, "O13": -1.22, "O14": -1.42}, "mean_basin_volumes_Å3": {"Na": 9.3, "Co": 8.3, "C": 3.4, "S": 3.5, "O": 16.0}}, "ground_state": {"method": "r²SCAN+U", "program": "our DFT code", "energy_above_hull_meV_per_atom": 82, "magnetic_order": "antiferromagnetic", "kind_of_order_is_decided_in_this_method": false}, "notes_on_the_results": {"notes": ["The basins leave out 7% of the cell, where the density is under 0.001 electrons per bohr³.", "The remaining notes are on the crystal's structure and ground state.", "The crystal's relaxation began in space group P2_1 with 22 atoms in the primitive cell, and didn't keep that symmetry.", "Started from a learned potential's guess instead, DFT relaxes the crystal into another form, with space group P2_1 and 13.42 Å³ per atom, which is 7 meV per atom lower, and which the energy above the hull doesn't count."]}, "run_times": {"this_property": ["Our DFT code, r²SCAN+U single point with Bader charges (44 atoms, 80 k-points, spin-polarised): 3.8 min on 16 vCPUs (Intel Xeon)."]}}